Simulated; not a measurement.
{"formula": "TiCr2Co9", "space_group": "R3m", "property": "relaxed structure and formation energy", "method": {"name": "r²SCAN", "program": "dft", "known_error": "On magnetic metals in our tests, it missed measured formation enthalpies by 0.08 eV per atom and volumes by 2% on average. Its competing phases and elements may have used any of our builds. Put on one zero, their energies agreed within 0.13 meV per atom in nine of ten, but about one magnetic run in fifty ended in another state."}, "notes": ["A learned potential took the relaxation's first steps, and DFT finished it. No distortion of lower symmetry was looked for, except any that an order of spins or orbitals brings, so the crystal may be unstable against one.", "The hull is built from a list of measured and predicted phases of these elements, in the same method. Most of those were relaxed by a learned potential and then loosely by DFT, which in a few left the potential's cell as it was.", "In our tests the cohesive energies of 22 transition metals missed by 0.4 eV per atom on average, and a compound carries its elements' errors in proportion.", "The states at the Fermi level are averaged over about 0.1 eV.", "A label such as Cr1 counts that element's sites, in the structure's order.", "Our list of phases has no other structure of this formula, so none was compared.", "r²SCAN puts the magnetic metals Cr, Fe and Co too low in energy beside many of their compounds, so one that has been made can seem unstable, most of all where that element is among its competing phases. In our tests, the formation energies of CoSb, Co₂P, Zr₂Co, HfCo₂, FeGe, FeSi and Cr₃Si lay about 0.1 to 0.2 eV per atom above measured ones, but those of Pt's alloys with Cr or Fe (CrPt₃, FePt, FePt₃ and Fe₃Pt) lay about as far below.", "r²SCAN can give a metal moments that are too large, or that the real one lacks, and can choose the wrong order."], "structure": {"cell": {"a": 5.027, "c": 18.391}, "sites": [["Ti", "3a", 0, 0, 0], ["Cr", "3a", 0, 0, 0.2222], ["Cr", "3a", 0, 0, 0.4392], ["Co", "9b", 0.1622, 0.8378, 0.5523], ["Co", "9b", 0.1612, 0.8388, 0.7774], ["Co", "9b", 0.1706, 0.8294, 0.332]], "relaxed_in": "r²SCAN", "before_relaxation": {"source": "a calculated one, made by putting other elements into a structure from the Materials Project or the Crystallography Open Database and relaxing it with the learned potential PET-OMat", "space_group": "R3m", "cell": {"a": 4.993, "c": 18.146}, "sites": [["Ti", "3a", 0, 0, 0], ["Cr", "3a", 0, 0, 0.2224], ["Cr", "3a", 0, 0, 0.4382], ["Co", "9b", 0.1627, 0.8373, 0.5517], ["Co", "9b", 0.1633, 0.8367, 0.7783], ["Co", "9b", 0.1691, 0.8309, 0.3318]]}}, "values": {"formation_energy_eV_per_atom": 0.055, "energy_above_hull_meV_per_atom": 123, "cohesive_energy_eV_per_atom": 4.46, "band_gap_eV": 0.0, "states_at_fermi_level_per_eV_per_atom": 0.78, "unenhanced_sommerfeld_coefficient_mJ_per_K2_per_mol_of_atoms": 1.85, "density_g_per_cm3": 8.44, "volume_Å3_per_atom": 11.18, "magnetic_order": "ferrimagnetic", "kind_of_order_is_decided_in_this_method": true, "net_moment_μB_per_formula_unit": 5.16, "dimensions_of_bonding": 3, "is_polar": true, "nearest_neighbours_Å": {"Co–Co": 2.43, "Cr–Co": 2.47, "Ti–Co": 2.51}, "neighbours": {"Ti": "12 Co (6 at 2.51, 3 at 2.53 and 3 at 2.58 Å) [anticuboctahedron]", "Cr1": "12 Co (9 at 2.51 and 3 at 2.54 Å) [cuboctahedron]", "Cr2": "12 Co (3 at 2.47, 3 at 2.51 and 6 at 2.52 Å) [anticuboctahedron]", "Co1": "8 Co at 2.45 to 2.58 Å, 3 Cr at 2.51 Å and 1 Ti at 2.58 Å [cuboctahedron]", "Co2": "8 Co at 2.43 to 2.60 Å, 3 Cr (2 at 2.52 and 1 at 2.54 Å) and 1 Ti at 2.53 Å [anticuboctahedron]", "Co3": "8 Co at 2.45 to 2.57 Å, 2 Cr at 2.47 and 2.51 Å and 2 Ti at 2.51 Å [anticuboctahedron]"}, "shortest_distances_of_other_pairs_Å": {"Ti–Cr": 3.49, "Cr–Cr": 3.61}, "lowest_mixture_of_other_formulas": [{"formula": "Co", "share_of_atoms": 0.667}, {"formula": "TiCo", "space_group": "Pm-3m", "share_of_atoms": 0.167, "formation_energy_eV_per_atom": -0.408, "structure_is_from": "the Materials Project"}, {"formula": "Cr", "share_of_atoms": 0.167}], "energy_above_that_mixture_meV_per_atom": 123}, "notes_on_the_results": {"notes": ["The formation energy is relative to ω-Ti (lower in r²SCAN than its usual form), antiferromagnetic bcc Cr and ferromagnetic fcc Co (lower in r²SCAN than its usual form)."]}, "run_times": {"relaxation_and_ground_state": ["The learned potential PET-OMat, first guess at the structure, which DFT may not use (12 atoms): 8 s on 4 vCPUs (Intel Xeon).", "r²SCAN single point, 6 runs (12 atoms, spin-polarised): from 67 s to 11 min (both of those: 320 k-points, light settings) on 4 vCPUs, summing to 36 min.", "r²SCAN single point, 28 runs (12 atoms, 320 k-points, spin-polarised, light settings): 1.7 to 7.9 min each on 16 vCPUs, summing to 1.8 h.", "r²SCAN single point, 10 runs (12 atoms, 320 k-points, spin-polarised, light settings): 65 s to 4.1 min each on one H100 GPU, summing to 24 min.", "r²SCAN single point, 25 runs (12 atoms, 320 k-points, spin-polarised, light settings): 1.8 to 6.5 min each on 32 vCPUs, summing to 75 min.", "r²SCAN relaxation, 2 runs (spin-polarised): 1.7 min (12 atoms, 320 k-points, 6 steps) and 18 min (24 atoms, 169 k-points, 8 steps) on 4 vCPUs.", "r²SCAN single point, 11 runs (light settings): from 9 s (12 atoms, 320 k-points) to 2.0 min (24 atoms, 256 k-points, spin-polarised) on 4 vCPUs, summing to 11 min.", "r²SCAN single point, 2 runs (spin-polarised): 18 s (12 atoms, 700 k-points) and 29 s (24 atoms, 432 k-points) on 16 vCPUs (AMD EPYC).", "r²SCAN single point, with its SCF unconverged, 32 runs (12 atoms, 320 k-points, spin-polarised, light settings): 4.6 to 52 min each on 4 vCPUs, summing to 12 h.", "r²SCAN single point, with its SCF unconverged, 14 runs (12 atoms, 320 k-points, spin-polarised, light settings): 4.3 to 12 min each on 16 vCPUs, summing to 1.7 h.", "r²SCAN single point with band energies (12 atoms, 700 k-points, bands at 209 k-points, spin-polarised): 2.4 min on 4 vCPUs (AMD EPYC 9R14).", "Together these used 147 vCPU-hours and 24 min of an H100."]}}